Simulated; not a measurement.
{"formula": "Cs2AgBiCl6", "space_group": "Fm-3m", "property": "relaxed structure and ground state", "method": {"name": "vdW-DF2", "program": "VASP 6.6.1", "in_general": "The crystal is relaxed with density functional theory in VASP, a plane-wave PAW code, using vdW-DF2, a nonlocal van der Waals functional, with spin. DFT starts from a learned potential's guess (PET-MAD or PET-OMat) where that lies near the starting structure, and from the starting structure too where the guess goes far. A few collinear magnetic orders are tried wherever a moment survives, and the relaxation keeps the starting symmetry unless such an order lowers it. All this is at 0 K, for perfectly ordered crystals, without zero-point energy, spin–orbit coupling or a Hubbard U. VASP gives the energies, forces and stresses, and our own optimiser moves the atoms and the cell, with the stress corrected for the finite cutoff.", "caveats": ["Spin–orbit coupling, which is left out, may narrow this gap. In our tests on 266 insulators with bismuth, pooled over methods from PBE and r²SCAN to hybrids and G₀W₀, it took 0.45 eV off the gap in the median, and up to 1.7."]}, "values": {"volume_Å3_per_atom": 34.24, "density_g_per_cm3": 3.86, "formation_energy_eV_per_atom": -1.612, "band_gap_eV": 1.9, "least_direct_gap_eV": 2.74, "magnetic_order": "none"}, "structure": {"cell": {"a": 11.106}, "sites": [["Cs", "8c", 0.25, 0.25, 0.25], ["Ag", "4a", 0, 0, 0], ["Bi", "4b", 0.5, 0.5, 0.5], ["Cl", "24e", 0.2505, 0, 0]], "relaxed_in": "vdW-DF2", "starting_structure": "a measured one from the Crystallography Open Database", "before_relaxation": {"space_group": "Fm-3m", "cell": {"a": 10.793}, "sites": [["Cs", "8c", 0.25, 0.25, 0.25], ["Ag", "4a", 0, 0, 0], ["Bi", "4b", 0.5, 0.5, 0.5], ["Cl", "24e", 0.2522, 0, 0]]}}, "measured": ["Measured at an unlisted temperature: a = 10.793 Å (Gao et al., RSC Advances, 2024; COD 7249637). The relaxed volume is 8.9% larger. In the measured cell, the relaxed fractional coordinates put every atom within 0.02 Å of its measured place."], "notes_on_the_results": {"notes": ["Relaxed Cs₂AgBiCl₆: space group Fm-3m, 10 atoms in the primitive cell, 34.24 Å³ per atom, 3.86 g/cm³", "Neighbours: Cs has 12 Cl at 3.93 Å [CsCl₁₂ cuboctahedron]. Ag has 6 Cl at 2.78 Å [AgCl₆ octahedron]. Bi has 6 Cl at 2.77 Å [BiCl₆ octahedron]. Cl has 1 Bi at 2.77 Å, 1 Ag at 2.78 Å (Bi–Cl–Ag 180°) and 4 Cs at 3.93 Å.", "Formation energy: −1.612 eV per atom, from bcc Cs (space group Im-3m), fcc Ag (space group Fm-3m), rhombohedral Bi (space group R-3m) and Cl₂ molecules.", "Magnetism: no moments survive from a start with parallel spins.", "Band gap (vdW-DF2): 1.90 eV, indirect, from X to L. The least direct gap is 2.74 eV, at a point near k = (0.75, 0.5, 0.25). Spin–orbit coupling, which is left out, may narrow this gap. In our tests on 266 insulators with bismuth, pooled over methods from PBE and r²SCAN to hybrids and G₀W₀, it took 0.45 eV off the gap in the median, and up to 1.7. Here k is in the reciprocal axes of the conventional cell."]}, "run_times": {"this_calculation": ["VASP, vdW-DF2 single point (10 atoms, 16 k-points, spin-polarised, light settings): 39 s on 16 vCPUs (Intel Xeon).", "The learned potential PET-OMat, finite-difference Hessian to precondition DFT's relaxation, 2 runs (10 atoms): 7 to 8 s each on 4 vCPUs (AMD EPYC).", "VASP, vdW-DF2 relaxation, 2 runs (10 atoms): 2.2 min (4×4×4 k-mesh, 3 steps) and 2.9 min (16 k-points, 4 steps) on 16 vCPUs.", "VASP, vdW-DF2 single point with band energies (10 atoms, 3×3×3 k-mesh, bands at 49 k-points): 2.1 min on 16 vCPUs (Intel Xeon).", "Together these used 2.1 vCPU-hours."]}}